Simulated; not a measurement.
{"formula": "Cu2GaAl", "space_group": "Pmmn", "property": "electric field gradients and quadrupole couplings", "method": {"name": "r²SCAN", "program": "dft", "known_error": "In our tests on 74 crystals, 83 quadrupole couplings of various elements lay typically 10% from the measured ones, and within 25% four times in five, though small ones can be far off."}, "notes": ["The gradients are for atoms at rest. Vzz is the tensor's principal value of largest size. A coupling is the size of eQVzz/h, for the isotope's tabulated quadrupole moment Q (Stone, IAEA, INDC(NDS)-0833, 2021)."], "caution": "Some of these results are doubtful; see the notes after them.", "structure": {"origin_choice": 2, "cell": {"a": 4.378, "b": 5.309, "c": 4.506}, "sites": [["Cu", "4e", 0.25, 0.501, 0.1725], ["Ga", "2a", 0.25, 0.25, 0.6861], ["Al", "2b", 0.25, 0.75, 0.6802]], "relaxed_in": "r²SCAN", "starting_structure": "a calculated one from the Open Quantum Materials Database"}, "values": {"sites": {"Cu": {"Vzz_1e21_V_per_m2": -0.67, "asymmetry": 0.4, "Vzz_axis": "at 45° to its shortest bond (to Ga)", "isotope": "63Cu", "quadrupole_coupling_size_MHz": 3.56, "highest_NQR_line_MHz": 1.83}, "Ga": {"Vzz_1e21_V_per_m2": -2.14, "asymmetry": 0.84, "isotope": "69Ga", "quadrupole_coupling_size_MHz": 8.84, "highest_NQR_line_MHz": 4.92}, "Al": {"Vzz_1e21_V_per_m2": 0.9, "asymmetry": 0.27, "isotope": "27Al", "quadrupole_coupling_size_MHz": 3.2, "highest_NQR_line_MHz": 0.947}}}, "ground_state": {"method": "r²SCAN", "program": "dft", "energy_above_hull_meV_per_atom": 70, "magnetic_order": "none"}, "notes_on_the_results": {"notes": ["By Löwdin's projections, Cu's d orbitals hold 9.72 electrons, and dxy + dx²−y² − (dxz + dyz)/2 − dz² is −0.01, with z along the axis of Vzz. These counts move charge from anions to cations, so they compare only between sites with like neighbours, and to about 0.03 electron. A positive imbalance makes Vzz more positive, but uneven p orbitals, which aren't counted, often outweigh it.", "At Ga and Al, a coarser mesh of k-points may change the gradient by up to a quarter, or by 0.04 × 10²¹ V/m² where it is small.", "Where the asymmetry is near 1, Vzz's sign and axis say little."]}, "run_times": {"this_property": ["r²SCAN single point with electric field gradients, 2 runs (8 atoms): 10 s (1,782 k-points) and 22 s (3,718 k-points) on 16 vCPUs (AMD EPYC).", "r²SCAN single point (8 atoms, 864 k-points): 38 s on 4 vCPUs (AMD EPYC).", "Together these used 11 vCPU-minutes."]}}